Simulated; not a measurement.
{"formula": "FeRh6Ir5", "space_group": "Immm", "property": "Bader charges", "method": {"name": "r²SCAN, with Bader's analysis of the density", "program": "our DFT code", "known_error": "In our tests on over 100 crystals, our DFT code's and VASP's mean charges of an element differed by 0.01 e in the median, and by about 0.3 e at most, in perchlorates, where our DFT code's match a calculation with all the electrons."}, "notes": ["Sites are numbered by element in the order of the structure's list, and are given only where an element's atoms differ by 0.05 e or more.", "A Bader charge is not an oxidation state: in a salt it's usually smaller, and in an alloy it also counts how the atoms share the space.", "Our own script averages the atoms' charges, and gives any maximum of the density on a bond between two like atoms of a non-metal or metalloid to those atoms.", "Electrons between the atoms, as in an electride, count as an atom's unless the density has a maximum there.", "The values leave out spin–orbit coupling.", "The remaining notes are on the crystal's structure and ground state.", "r²SCAN puts the magnetic metals Cr, Fe and Co too low in energy beside many of their compounds, so one that has been made can seem unstable, most of all where that element is among its competing phases.", "r²SCAN can give a metal moments that are too large, or that the real one lacks, and can choose the wrong order."], "structure": {"cell": {"a": 3.802, "b": 7.649, "c": 11.403}, "sites": [["Fe", "2a", 0, 0, 0], ["Rh", "4h", 0, 0.2504, 0.5], ["Rh", "8l", 0, 0.2485, 0.1655], ["Ir", "2d", 0.5, 0, 0.5], ["Ir", "4i", 0, 0, 0.3322], ["Ir", "4j", 0.5, 0, 0.1648]], "relaxed_in": "r²SCAN", "starting_structure": "a calculated one from the Alexandria database"}, "values": {"mean_charges_e": {"Fe": 0.79, "Rh": 0.02, "Ir": -0.18}, "charges_of_unlike_sites_e": {"Ir1": -0.09, "Ir2": -0.12, "Ir3": -0.28}, "mean_basin_volumes_Å3": {"Fe": 9.7, "Rh": 13.4, "Ir": 15.2}}, "ground_state": {"method": "r²SCAN", "program": "our DFT code", "energy_above_hull_meV_per_atom": 20, "magnetic_order": "antiferromagnetic"}, "run_times": {"this_property": ["Our DFT code, r²SCAN single point with Bader charges (24 atoms, 270 k-points, spin-polarised): 2.1 min on 16 vCPUs (Intel Xeon)."]}}